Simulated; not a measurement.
{"formula": "Y3CoAg", "space_group": "P-1", "property": "relaxed structure and formation energy", "method": {"name": "r²SCAN", "program": "dft", "known_error": "On magnetic metals in our tests, it missed measured formation enthalpies by 0.08 eV per atom and volumes by 2% on average. Its competing phases and elements may have used any of our builds. Put on one zero, their energies agreed within 0.13 meV per atom in nine of ten, but about one magnetic run in fifty ended in another state."}, "notes": ["A learned potential took the relaxation's first steps, and DFT finished it. No distortion of lower symmetry was looked for, except any that an order of spins or orbitals brings, so the crystal may be unstable against one.", "The hull is built from a list of measured and predicted phases of these elements, in the same method. Most of those were relaxed by a learned potential and then loosely by DFT, which in a few left the potential's cell as it was.", "In our tests the cohesive energies of 22 transition metals missed by 0.4 eV per atom on average, and a compound carries its elements' errors in proportion.", "The states at the Fermi level are averaged over about 0.1 eV.", "A label such as Y1 counts that element's sites, in the structure's order.", "The formation energy is relative to hcp Y (ferromagnetic in r²SCAN, unlike the real metal; the moments lower that metal by about 40 meV per Y atom), ferromagnetic fcc Co (lower in r²SCAN than its usual form) and fcc Ag.", "Our list of phases has no other structure of this formula, so none was compared.", "r²SCAN puts the magnetic metals Cr, Fe and Co too low in energy beside many of their compounds, so one that has been made can seem unstable, most of all where that element is among its competing phases. In our tests, the formation energies of CoSb, Co₂P, Zr₂Co, HfCo₂, FeGe, FeSi and Cr₃Si lay about 0.1 to 0.2 eV per atom above measured ones, but those of Pt's alloys with Cr or Fe (CrPt₃, FePt, FePt₃ and Fe₃Pt) lay about as far below.", "r²SCAN can give a metal moments that are too large, or that the real one lacks, and can choose the wrong order."], "caution": "Some of these results are doubtful; see the notes after them.", "structure": {"cell": {"a": 5.649, "b": 6.306, "c": 8, "alpha": 73.28, "beta": 82.89, "gamma": 65.66}, "sites": [["Y", "2i", 0.0316, 0.1671, 0.1334], ["Y", "2i", 0.3761, 0.4698, 0.2237], ["Y", "2i", 0.3162, 0.1993, 0.6737], ["Co", "2i", 0.459, 0.8474, 0.9856], ["Ag", "2i", 0.1754, 0.7648, 0.5029]], "relaxed_in": "r²SCAN", "before_relaxation": {"source": "a calculated one from the Alexandria database", "space_group": "P-1", "cell": {"a": 5.561, "b": 6.463, "c": 8.153, "alpha": 68.79, "beta": 76.79, "gamma": 65.03}, "sites": [["Y", "2i", 0.0301, 0.1626, 0.1253], ["Y", "2i", 0.3658, 0.4641, 0.2275], ["Y", "2i", 0.3686, 0.1907, 0.6832], ["Co", "2i", 0.4445, 0.8365, 0.9812], ["Ag", "2i", 0.0941, 0.7494, 0.5137]]}}, "values": {"formation_energy_eV_per_atom": -0.115, "energy_above_hull_meV_per_atom": 64, "cohesive_energy_eV_per_atom": 4.11, "band_gap_eV": 0.0, "states_at_fermi_level_per_eV_per_atom": 0.8, "unenhanced_sommerfeld_coefficient_mJ_per_K2_per_mol_of_atoms": 1.89, "density_g_per_cm3": 5.79, "volume_Å3_per_atom": 24.87, "magnetic_order": "antiferromagnetic", "kind_of_order_is_decided_in_this_method": true, "net_moment_μB_per_formula_unit": 0.0, "dimensions_of_bonding": 3, "is_polar": false, "nearest_neighbours_Å": {"Co–Co": 2.23, "Y–Co": 2.76, "Ag–Ag": 2.8}, "neighbours": {"Y1": "3 Co (1 at 2.82, 1 at 2.89 and 1 at 3.08 Å), 2 Ag at 3.08 and 3.23 Å and 6 Y at 3.49 to 3.69 Å", "Y2": "2 Co at 2.76 and 2.77 Å (97° apart), 2 Ag at 3.12 and 3.13 Å and 8 Y at 3.49 to 3.72 Å", "Y3": "2 Co at 2.76 and 3.04 Å, 3 Ag (1 at 3.11, 1 at 3.17 and 1 at 3.22 Å) and 7 Y at 3.52 to 3.81 Å [1 more Ag at 3.77 Å]", "Co": "1 Co at 2.23 Å and 7 Y at 2.76 to 3.08 Å", "Ag": "1 Ag at 2.80 Å and 7 Y at 3.08 to 3.23 Å"}, "lowest_mixture_of_other_formulas": [{"formula": "Y2Ag", "space_group": "Pnma", "share_of_atoms": 0.6, "formation_energy_eV_per_atom": -0.221, "structure_is_by_analogy": true}, {"formula": "YCo", "space_group": "R-3m", "share_of_atoms": 0.4, "formation_energy_eV_per_atom": -0.116, "structure_is_from": "the Materials Project"}], "energy_above_that_mixture_meV_per_atom": 64}, "notes_on_the_results": {"notes": ["The crystal's relaxation moved far from the starting structure."]}, "run_times": {"relaxation_and_ground_state": ["The learned potential PET-OMat, first guess at the structure, which DFT may not use (10 atoms): 9 s on 4 vCPUs (AMD EPYC).", "r²SCAN single point (10 atoms, 48 k-points, spin-polarised): 37 s on 4 vCPUs (AMD EPYC).", "r²SCAN single point, 37 runs: from 12 s (10 atoms, 192 k-points, light settings) to 3.0 min (20 atoms, 216 k-points, spin-polarised) on 16 vCPUs (AMD EPYC), summing to 34 min.", "r²SCAN relaxation, 5 runs (spin-polarised): from 71 s (20 atoms, 80 k-points, 3 steps) to 4.3 min (20 atoms, 216 k-points, 7 steps) on 16 vCPUs (AMD EPYC), summing to 13 min.", "r²SCAN single point, 2 runs (20 atoms, spin-polarised, light settings): 2.2 min (96 k-points) and 6.1 min (112 k-points) on 16 vCPUs (AMD EPYC).", "r²SCAN single point with band energies (20 atoms, 216 k-points, bands at 280 k-points, spin-polarised): 4.0 min on 16 vCPUs (AMD EPYC).", "Together these used 16 vCPU-hours."]}}